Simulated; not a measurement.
{"formula": "CaW3O9", "space_group": "P2_1/m", "property": "magnetic ground state among collinear orders", "method": {"name": "r²SCAN+U (U = 3 eV on W)", "program": "dft", "known_error": "On oxides and halides with a U in our tests, it told rightly whether a magnet has a net moment or is an antiferromagnet in 158 of 184, missed measured ordered moments by 0.3 μB on average, and gave an order to 10 of 11 that really have none. Its competing phases and elements may have used any of our builds. Put on one zero, their energies agreed within 0.13 meV per atom in nine of ten, but about one magnetic run in fifty ended in another state."}, "notes": ["The moments are spins alone, and a site's is that within a sphere whose radius is about 0.4 of its atom's shortest bond. That holds only a third to three quarters of a 4d or 5d ion's spin.", "A label such as W1 counts that element's sites, in the structure's order.", "The values with spin–orbit coupling rest on a further run, with no atom moved and the spins started along c. All the others leave it out.", "The polarisation is averaged over about 0.1 eV.", "The magnetic orders were compared without spin–orbit coupling, which is strong on W, and can change which is lowest.", "A U can give moments to a compound with one d electron that really has none, as it does the metal SrVO₃, and VO₂, whose ions really pair."], "caution": "Some of these results are doubtful; see the notes after them.", "values": {"magnetic_order": "ferromagnetic", "kind_of_order_is_decided_in_this_method": true, "net_moment_μB_per_formula_unit": 2.0, "magnetisation_T": 0.14, "site_moments_μB": {"W1": 0.68, "W2": 0.17, "O1": -0.11, "O6": -0.06}, "spin_polarisation_at_fermi_level_percent": 97, "whole_band_gap_of_the_insulating_spin_eV": 3.37, "with_spin_orbit": {"sizes_of_spin_moments_μB": {"W": {"from": 0.16, "to": 0.65}}, "net_spin_moment_μB_per_formula_unit": 1.91}, "without_it_on_the_same_k_points": {"sizes_of_spin_moments_μB": {"W": {"from": 0.17, "to": 0.68}}, "net_spin_moment_μB_per_formula_unit": 2.0}, "list_of_orders": [{"order": "parallel spins", "energy_meV_per_magnetic_atom": 0}, {"order": "spins opposed in none of the W1–W1 pairs at 3.72 Å, none at 5.35 Å and all at 8.17 Å", "energy_meV_per_magnetic_atom": 6.3}, {"order": "parallel spins with another filling of the orbitals", "energy_meV_per_magnetic_atom": 19.3}, {"order": "spins opposed in none of the W1–W1 pairs at 3.72 Å, all at 5.35 Å and all at 8.17 Å", "energy_meV_per_magnetic_atom": 23}, {"order": "spins opposed in all of the W1–W1 pairs at 3.72 Å, none at 5.35 Å and none at 8.17 Å (0.5 μB on W)", "energy_meV_per_magnetic_atom": 116}]}, "structure": {"cell": {"a": 5.351, "b": 7.45, "c": 8.174, "beta": 92.57}, "sites": [["Ca", "2e", 0.0354, 0.25, 0.4409], ["W", "2a", 0, 0, 0], ["W", "4f", 0.4689, 0.0025, 0.6939], ["O", "2e", 0.0715, 0.25, 0.9846], ["O", "2e", 0.3695, 0.25, 0.6707], ["O", "2e", 0.4389, 0.25, 0.3112], ["O", "4f", 0.1661, 0.5542, 0.7856], ["O", "4f", 0.2742, 0.5378, 0.4727], ["O", "4f", 0.3173, 0.5419, 0.134]], "relaxed_in": "r²SCAN+U (U = 3 eV on W)", "starting_structure": "a calculated one from the Alexandria database"}, "ground_state": {"method": "r²SCAN+U", "program": "dft", "energy_above_hull_meV_per_atom": 19}, "notes_on_the_results": {"notes": ["By their coarse meshes of k-points, the list's energies can be several meV off.", "The pairs that O bridges at over 140° are W–O–W at 3.69 to 3.76 Å (146 to 155°).", "This is the lowest state found from 29 collinear starts. The list's distances and energies, per magnetic atom, are from rougher runs with fewer k-points, on the structure relaxed from parallel spins. With the two compared states relaxed and with the full k-points, the best other state lies 8.9 meV per magnetic atom higher. The list leaves out further states, from +19.3 up. The atoms that count as magnetic here are 1/3 of the W.", "The electrons with a U may settle in several states, and this is the lowest that a search found in this cell.", "It is a half-metal, with its gap in the minority spin.", "The crystal comes out as a metal with its U, which suits insulators: a U favours moments, and an order of charges or orbitals that would open a gap can be missed."]}}